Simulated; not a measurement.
{"series": "The resistance of the Σ99 (557)[1-10] symmetric tilt boundary in cubic conductors", "what_changes": "the conductor, and with it any crystal structure and the boundary's lowest form, such as which element lies on its plane", "about": "These values are gathered from the members' own records, and the series may have further members that aren't given here. A pair of members is compared in the methods that have both. The methods disagree on it if two put it in opposite orders, each by more than any stated margin, and it's otherwise too close to tell if one is within that margin. Signs are counted likewise. A percentage is null where the mean size is within the margin. Agreement between methods doesn't show that they're right.", "quantities": [{"quantity": "the specific resistance at 300 K, in fΩ m²", "methods_and_checks": [{"for": ["Cu (fcc)", "Al (fcc)", "Rh (fcc)"], "about": "Landauer transmission from plane-wave DFT, in r²SCAN, PBEsol and LAK (the meta-GGA of Lebeda, Aschebrock and Kümmel), across one flat, ordered boundary that r²SCAN relaxed from potentials' proposals. The resistance leaves out the perfect crystals' ballistic one. This method missed its lab check. As a share of what measured polycrystals show for each boundary crossed, which is itself uncertain by up to twofold, the median resistance of clean coincidence boundaries was about 90% in Al, 20% in Cu and 20% in Ni. Against less certain measurements it was about 50% in Au and 80% in Mo. Aluminium's coherent twin resisted 9 times as much as in its one measurement, in each of two programs. Earlier studies by this method missed too, as real boundaries in bulk metals resisted more than the calculated ones."}, {"for": ["Au (fcc)", "Ir (fcc)"], "about": "Landauer transmission from plane-wave DFT, in r²SCAN, PBEsol, LAK (the meta-GGA of Lebeda, Aschebrock and Kümmel) and PBEsol+SOC (with spin–orbit coupling), across one flat, ordered boundary that r²SCAN relaxed from potentials' proposals. The resistance leaves out the perfect crystals' ballistic one. This method missed its lab check. As a share of what measured polycrystals show for each boundary crossed, which is itself uncertain by up to twofold, the median resistance of clean coincidence boundaries was about 90% in Al, 20% in Cu and 20% in Ni. Against less certain measurements it was about 50% in Au and 80% in Mo. Aluminium's coherent twin resisted 9 times as much as in its one measurement, in each of two programs. Earlier studies by this method missed too, as real boundaries in bulk metals resisted more than the calculated ones."}, {"for": ["Co (fcc)", "Ni (fcc)"], "about": "The resistance leaves out the perfect crystals' ballistic one. In a magnet each spin's resistance is found alone, and the two are combined in parallel. This method missed its lab check. As a share of what measured polycrystals show for each boundary crossed, which is itself uncertain by up to twofold, the median resistance of clean coincidence boundaries was about 90% in Al, 20% in Cu and 20% in Ni. Against less certain measurements it was about 50% in Au and 80% in Mo. Aluminium's coherent twin resisted 9 times as much as in its one measurement, in each of two programs. Earlier studies by this method missed too, as real boundaries in bulk metals resisted more than the calculated ones."}, {"for": ["Pd (fcc)"], "about": "The resistance leaves out the perfect crystals' ballistic one. This method missed its lab check. As a share of what measured polycrystals show for each boundary crossed, which is itself uncertain by up to twofold, the median resistance of clean coincidence boundaries was about 90% in Al, 20% in Cu and 20% in Ni. Against less certain measurements it was about 50% in Au and 80% in Mo. Aluminium's coherent twin resisted 9 times as much as in its one measurement, in each of two programs. Earlier studies by this method missed too, as real boundaries in bulk metals resisted more than the calculated ones."}, {"for": ["Pt (fcc)"], "about": "The resistance leaves out the perfect crystals' ballistic one. This method missed its lab check. As a share of what measured polycrystals show for each boundary crossed, which is itself uncertain by up to twofold, the median resistance of clean coincidence boundaries was about 90% in Al, 20% in Cu and 20% in Ni. Against less certain measurements it was about 50% in Au and 80% in Mo. Aluminium's coherent twin resisted 9 times as much as in its one measurement, in each of two programs. Earlier studies by this method missed too, as real boundaries in bulk metals resisted more than the calculated ones."}, {"for": ["TiN (rock salt)"], "about": "Landauer transmission from plane-wave DFT, in r²SCAN, PBEsol and LAK (the meta-GGA of Lebeda, Aschebrock and Kümmel), across one flat, ordered boundary that r²SCAN relaxed from potentials' proposals. The resistance leaves out the perfect crystals' ballistic one. We found no usable measurement of the resistance of a boundary or fault in such a compound. On elemental metals' clean boundaries this method missed its lab check, as in earlier studies, since real polycrystals resisted up to several times as much."}], "members": [{"member": "Cu (fcc)", "note": "Few or none of the search's random starts led straight to this form, so a lower one may well exist. The bicrystal in which it was searched was distorted even in its grains' middles, so thicker grains may have another form.", "r²SCAN": 0.116, "PBEsol": 0.116, "LAK": 0.119}, {"member": "Al (fcc)", "r²SCAN": 0.346, "PBEsol": 0.287, "LAK": 0.365}, {"member": "Au (fcc)", "note": "Few or none of the search's random starts led straight to this form, so a lower one may well exist. A lower candidate was set aside, since its grains had distorted to their middles or its relaxation hadn't ended. The bicrystal in which it was searched was distorted even in its grains' middles, so thicker grains may have another form. An atom moved by 0.4 Å in the last relaxation, so this form differs from the bicrystal's.", "r²SCAN": 0.201, "PBEsol": 0.219, "LAK": 0.183, "PBEsol+SOC": 0.244}, {"member": "Co (fcc)"}, {"member": "Ir (fcc)", "note": "Few or none of the search's random starts led straight to this form, so a lower one may well exist. In PBEsol+SOC: the program didn't reach its target for the k-points.", "r²SCAN": 0.568, "PBEsol": 0.551, "LAK": 0.596, "PBEsol+SOC": 0.594}, {"member": "Ni (fcc)"}, {"member": "Pd (fcc)"}, {"member": "Pt (fcc)"}, {"member": "Rh (fcc)", "note": "In the transmission's longer slab r²SCAN leaves a force of 0.10 eV/Å on a relaxed atom.", "r²SCAN": 0.332, "PBEsol": 0.342, "LAK": 0.32}, {"member": "TiN (rock salt)", "note": "In the transmission's longer slab r²SCAN leaves a force of 0.17 eV/Å on a relaxed atom.", "r²SCAN": 0.98, "PBEsol": 0.933, "LAK": 1.01}]}]}